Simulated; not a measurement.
{"material": "amorphous Ta₇₅Hf₇Te₁₈ oxide", "family": "optical oxide films and glasses", "design": {"base": "Ta", "second": "Hf", "second_percent": 7, "third": "Te", "third_percent": 18, "fourth": null, "fourth_percent": 0}, "nominal_atomic_percent": {"Hf": 2.07, "O": 70.37, "Ta": 22.22, "Te": 5.33}, "method": "One cell of this glass, which learned potentials quenched from the melt and DFT then relaxed. One cell's values scatter about the glass's. Springs kept the hot anions from pairing. So fast a quench leaves more disorder than a real glass has, and the composition may really crystallise or unmix. VASP then calculated the cells in r²SCAN+rVV10 at one k-point, without spin. A cell counts as relaxed if no force is over 0.15 eV/Å. A learned potential proposes how the ions follow a strain or a field, and directions in which it slides are pinned. That can leave one cell's modulus a fifth too high. The moduli are Voigt's averages, an upper bound. Neighbours are counted within 1.32 times the cation's usual distance to its three nearest anions, and their means are over the cations. The mean bond length averages each kind of bond's median. The formation energy is from the elements' crystals and molecules, whose runs had their own cutoff and k-meshes, with no correction. The electrons' responses are plain r²SCAN's. The spectrum is of independent electrons on a finer mesh, with the empty bands raised by HSE06's shift. Tauc's line is fitted where α is 30,000 to 200,000 per cm, and no gap is given where it ends well below the cells' lowest transitions. The index is at 633 nm, from ε∞ in a finite field, with that spectrum's dispersion.", "check_against_measurements": {"summary": "Against measurements on dense films and bulk glasses of oxides and oxynitrides, this method's mean error, and its root-mean-square error in a change, were: density 1% low and 5% (45 cases); Young's modulus 18% low and 21% (29 cases); index 1% high and 3% (34 cases); dielectric constant κ 3% low and 37% (76 cases); Tauc gap 13% low and 23% (31 cases, and 1 with no value). Over amorphous materials of all sorts, they were 1% high and 2% for 50 bond lengths, and 1% high and 13% for 53 coordination numbers. No formation energy or thermal conductivity was compared.", "properties": {"density": {"bar": "met", "least_change_taken_as_resolved": "12%"}, "Young's modulus": {"bar": "missed, with an error in a change of 21% (23% among films), against a bar of 11% and 64% for predicting no change", "least_change_taken_as_resolved": "26%"}, "refractive index": {"bar": "missed, with an error in a change of 4.1% among films, against a bar of 3.5% and 19% for predicting no change", "least_change_taken_as_resolved": "7%"}, "dielectric constant κ": {"bar": "missed, with an error in a change of 37% (45% among films), against a bar of 15% and 90% for predicting no change", "least_change_taken_as_resolved": "57%"}, "Tauc gap": {"bar": "missed, with an error in a change of 23%, against a bar of 9% and 39% for predicting no change", "least_change_taken_as_resolved": "26%"}, "mean bond length": {"bar": "missed, with an error in a change of 2.7% among films, against a bar of 2% and 22% for predicting no change", "least_change_taken_as_resolved": "4%"}, "mean coordination number": {"bar": "missed, with an error in a change of 13% (15% among films), against a bar of 10% and 69% for predicting no change", "least_change_taken_as_resolved": "17%"}}}, "atoms_in_the_cell": {"Hf": 2, "O": 69, "Ta": 22, "Te": 5}, "density_g_per_cm3": 7.835, "youngs_modulus_gpa": 114.546, "mean_coordination": 5.69, "mean_bond_length_angstrom": 1.999, "formation_energy_ev_per_atom": -2.796, "static_dielectric_constant": 19.965, "refractive_index": 2.178, "tauc_gap_ev": 4.417, "bulk_modulus_gpa": 74.332, "shear_modulus_gpa": 46.07, "electronic_dielectric_constant": 4.536, "hse06_gap_between_levels_at_gamma_ev": 4.369, "failures": [], "structure_from_the_learned_potential": {"cubic_cell_side_angstrom": 10.963, "positions_angstrom": {"Hf": [[8.5, 2.23, 4.813], [5.433, 7.448, 7.681]], "O": [[10.228, 0.821, 9.3], [4.769, 1.681, 9.414], [3.665, 6.856, 8.203], [5.933, 0.28, 7.172], [1.963, 4.741, 2.985], [1.055, 7.125, 9.062], [3.693, 10.495, 5.536], [3.79, 9.978, 8.342], [2.945, 9.762, 2.637], [2.145, 3.051, 5.143], [6.572, 5.152, 1.863], [9.455, 7.74, 5.317], [4.265, 3.038, 6.848], [6.513, 6.389, 9.281], [4.596, 3.907, 3.865], [6.964, 3.469, 5.498], [2.226, 4.599, 7.872], [7.033, 7.436, 0.511], [0.461, 10.398, 2.916], [7.496, 9.721, 5.687], [6.701, 2.562, 0.942], [1.082, 9.949, 8.678], [9.536, 1.227, 3.42], [8.149, 9.418, 0.266], [6.755, 3.823, 8.373], [6.416, 7.608, 3.12], [9.087, 6.866, 9.564], [8.072, 1.981, 9.381], [5.61, 5.833, 6.486], [6.649, 1.086, 4.54], [1.986, 8.396, 6.8], [2.5, 8.83, 10.897], [9.383, 5.436, 1.332], [5.201, 9.221, 1.141], [5.227, 8.524, 6.054], [10.896, 5.824, 3.842], [10.443, 3.363, 2.163], [9.749, 3.744, 5.271], [1.083, 6.921, 1.823], [1.046, 1.748, 0.417], [9.152, 2.005, 0.709], [3.524, 7.237, 3.023], [1.185, 4.561, 0.31], [9.711, 4.011, 8.944], [8.186, 5.781, 4.134], [1.437, 1.627, 3.053], [8.587, 9.879, 9.033], [10.144, 10.809, 0.779], [2.569, 6.135, 5.512], [3.767, 1.278, 3.676], [7.612, 7.962, 7.629], [0.161, 5.998, 6.647], [1.029, 8.209, 4.263], [7.849, 3.228, 3.105], [8.811, 1.536, 6.714], [7.393, 10.926, 1.966], [3.352, 2.987, 1.421], [6.632, 0.412, 10.319], [8.44, 5.475, 7.0], [5.638, 10.049, 3.504], [1.313, 10.886, 5.533], [4.338, 6.701, 0.567], [7.638, 4.444, 10.615], [5.918, 8.962, 9.232], [2.485, 1.178, 7.645], [9.845, 10.229, 5.135], [5.076, 4.182, 10.411], [8.859, 8.697, 2.72], [0.396, 2.636, 7.365]], "Ta": [[8.743, 0.306, 10.496], [1.955, 6.493, 7.398], [10.708, 1.282, 1.974], [7.107, 8.941, 1.911], [5.816, 4.019, 6.751], [5.34, 10.878, 8.87], [9.727, 5.586, 5.441], [0.211, 5.236, 1.861], [6.344, 2.617, 10.096], [3.061, 3.155, 3.394], [8.361, 5.265, 8.847], [1.939, 6.603, 3.829], [8.454, 3.669, 1.444], [2.261, 0.057, 3.88], [7.708, 8.262, 9.708], [5.658, 10.217, 5.455], [10.343, 9.093, 3.826], [2.274, 2.921, 6.97], [3.598, 8.383, 1.447], [9.744, 2.2, 8.164], [2.288, 10.239, 7.088], [5.85, 5.745, 0.135]], "Te": [[5.946, 0.933, 2.766], [8.973, 9.071, 6.652], [2.258, 3.052, 10.849], [6.385, 5.8, 3.707], [0.788, 8.701, 10.04]]}}, "structure_relaxed_by_dft": {"cubic_cell_side_angstrom": 10.882, "positions_angstrom": {"Hf": [[8.499, 2.118, 4.908], [5.26, 7.613, 7.543]], "O": [[10.119, 0.773, 9.431], [4.505, 1.733, 9.517], [3.622, 6.636, 8.152], [5.677, 0.354, 7.04], [1.962, 4.691, 3.162], [0.987, 7.003, 9.071], [3.593, 10.191, 5.326], [3.899, 9.315, 7.846], [2.885, 9.679, 2.574], [2.13, 2.908, 5.45], [6.546, 5.044, 1.786], [9.281, 7.696, 5.19], [4.334, 2.928, 7.143], [6.343, 6.401, 9.134], [4.505, 3.806, 4.549], [7.1, 3.509, 5.457], [2.12, 4.361, 7.967], [6.912, 7.383, 0.503], [0.459, 10.405, 2.895], [7.47, 9.883, 5.718], [6.69, 2.585, 0.735], [1.107, 9.855, 8.611], [9.49, 1.288, 3.409], [7.838, 9.455, 0.268], [6.621, 3.86, 8.144], [6.441, 7.527, 3.097], [8.898, 6.836, 9.362], [8.037, 2.021, 9.29], [5.556, 5.868, 6.416], [6.667, 1.112, 4.452], [1.782, 8.145, 6.764], [2.387, 8.769, 10.764], [9.443, 5.512, 1.138], [5.013, 9.018, 1.118], [5.363, 8.418, 5.73], [10.837, 5.948, 3.721], [10.32, 3.492, 2.214], [9.766, 3.682, 5.209], [1.358, 6.926, 1.757], [1.205, 1.772, 0.571], [9.168, 2.166, 0.652], [3.563, 7.162, 3.135], [1.352, 4.52, 0.413], [9.625, 4.036, 8.617], [8.259, 5.561, 3.788], [1.431, 1.731, 3.201], [8.568, 9.789, 9.031], [9.919, 10.795, 0.89], [2.636, 5.998, 5.602], [3.744, 1.278, 3.796], [7.422, 7.986, 7.521], [0.176, 5.882, 6.513], [1.057, 8.218, 4.215], [7.615, 2.927, 2.942], [8.916, 1.412, 6.723], [7.279, 0.241, 1.724], [3.466, 3.048, 1.713], [6.43, 0.49, 9.875], [8.336, 5.583, 6.761], [5.78, 9.937, 3.356], [1.306, 10.875, 5.58], [4.213, 6.549, 0.6], [7.633, 4.491, 10.453], [5.794, 9.009, 9.149], [3.021, 0.751, 7.808], [9.804, 10.182, 5.105], [4.998, 4.156, 10.302], [8.685, 8.853, 2.683], [0.677, 2.115, 7.752]], "Ta": [[8.524, 0.356, 10.471], [1.922, 6.268, 7.477], [10.654, 1.34, 1.975], [6.861, 9.033, 1.934], [5.605, 4.042, 6.343], [4.922, 10.854, 8.64], [9.661, 5.534, 5.337], [0.295, 5.293, 1.842], [6.193, 2.633, 9.776], [2.991, 3.088, 3.682], [8.183, 5.236, 8.602], [1.982, 6.571, 3.969], [8.422, 3.788, 1.331], [2.257, 0.024, 3.881], [7.532, 8.239, 9.635], [5.615, 10.177, 5.21], [10.216, 9.056, 3.77], [2.435, 2.638, 7.236], [3.382, 8.192, 1.462], [9.742, 2.126, 8.214], [2.242, 9.929, 6.966], [5.778, 5.759, 0.061]], "Te": [[6.215, 1.548, 2.59], [8.841, 9.002, 6.607], [2.487, 3.044, 0.093], [6.435, 5.766, 3.604], [0.682, 8.63, 9.953]]}}, "run_times": ["melt and quench on the learned potential PET-MAD-S 1.6 (with VASP's single points, to correct its pressure), 6 runs (98 to 101 atoms): 4,058 to 4,763 s each on 4 vCPUs (Intel Xeon).", "r²SCAN+rVV10 relaxation in VASP, 6 runs (98 to 101 atoms): 464 to 2,000 s each on 16 vCPUs (AMD EPYC, Intel Xeon).", "r²SCAN response to a field in VASP, 4 runs (98 to 101 atoms): 1,971 to 2,709 s each on 16 vCPUs (AMD EPYC, Intel Xeon).", "r²SCAN+rVV10 force constants in VASP, 4 runs (98 to 101 atoms): 632 to 792 s each on 16 vCPUs (AMD EPYC, Intel Xeon).", "r²SCAN+rVV10 elastic constants in VASP, 6 runs (98 to 101 atoms): 850 to 2,066 s each on 16 vCPUs (AMD EPYC, Intel Xeon).", "HSE06 levels in VASP, 4 runs (98 to 101 atoms): 246 to 326 s each on 16 vCPUs (AMD EPYC, Intel Xeon).", "r²SCAN optical spectrum in VASP, 4 runs (98 to 101 atoms): 810 to 1,217 s each on 16 vCPUs (AMD EPYC)."]}